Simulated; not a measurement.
{"formula": "NiIrSe4", "space_group": "P2/m", "property": "one free layer's structure and bands, and the energy to peel it off the crystal", "method": {"name": "r²SCAN+rVV10", "program": "dft", "known_error": "In our tests its exfoliation energies lay within the wide scatter of measurements for three crystals and 35% under the one measurement for a fourth, and of gapless layers only graphene has been compared, whose work function it put 0.3 eV too low."}, "notes": ["Energies are for each Å² that the layer has in the crystal.", "The layer's values leave out spin–orbit coupling.", "The shortest contact between the crystal's layers is Se–Se.", "The layer was relaxed with about 14 Å of vacuum between its images, keeping its symmetry, and wasn't tested for distortions or unstable vibrations. Its cell is converged to about 0.3% by its stress, with any steps made between relaxations in fixed cells.", "The space group and the ground state are the bulk crystal's, as are the sizes of the errors in the later notes, though their warnings about the method hold for the layer too."], "values": {"exfoliation_energy_meV_per_Å2": 40.8, "exfoliation_energy_meV_per_atom": 155, "layer_band_gap_eV": 0.0, "layer_states_at_fermi_level_per_eV_per_atom": 0.45, "layer_work_function_eV": 5.44, "layer_magnetic_order": "none", "layer_thickness_between_outermost_nuclei_Å": 2.72, "layer_strain_when_freed_percent": {"least": -4.1, "greatest": -0.2}, "layer_spacing_in_the_crystal_Å": 5.01, "shortest_contact_between_layers_Å": 2.96}, "structure": {"free_layer": {"layer_group_in_its_standard_setting": "p2/m11", "cell": {"a": 3.638, "b": 5.979, "gamma": 90.0}, "columns": ["element", "x", "y", "height_Å"], "atoms": [["Ni", 0.0, 0.0, 0.0], ["Ir", 0.5, 0.5, 0.0], ["Se", 0.0, 0.3339, -1.361], ["Se", 0.5, 0.8545, -1.252], ["Se", 0.5, 0.1455, 1.252], ["Se", 0.0, 0.6661, 1.361]], "relaxed_in": "r²SCAN+rVV10"}, "bulk_crystal": {"cell": {"a": 5.013, "b": 3.647, "c": 6.236, "beta": 92.13}, "sites": [["Ni", "1a", 0, 0, 0], ["Ir", "1f", 0, 0.5, 0.5], ["Se", "2m", 0.2666, 0, 0.347], ["Se", "2n", 0.2349, 0.5, 0.8533]], "relaxed_in": "r²SCAN+rVV10", "starting_structure": "a calculated one from the Alexandria database"}}, "ground_state": {"method": "r²SCAN+rVV10", "program": "dft", "energy_above_hull_meV_per_atom": 30, "magnetic_order": "none"}, "run_times": {"this_property": ["r²SCAN+rVV10 single point, 13 runs (6 atoms): from 13 s to 28 s (both of those: 1,755 k-points) on 16 vCPUs (AMD EPYC), summing to 4.2 min.", "r²SCAN+rVV10 single point, 2 runs (6 atoms, cell with vacuum): 25 s (135 k-points) and 27 s (150 k-points) on 4 vCPUs (AMD EPYC).", "r²SCAN+rVV10 relaxation in a fixed cell, 6 runs (6 atoms, 135 k-points, cell with vacuum): from 11 s (4 steps) to 14 s (5 steps) on 16 vCPUs (AMD EPYC), summing to 75 s.", "r²SCAN+rVV10 single point with band energies (6 atoms, 150 k-points, bands at 187 k-points, cell with vacuum): 14 s on 16 vCPUs (AMD EPYC).", "Together these used 95 vCPU-minutes."]}}